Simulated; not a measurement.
{"formula": "ZrCuGeAs", "space_group": "P4/nmm", "property": "Raman spectrum", "method": {"name": "harmonic modes at Γ, from force constants by perturbation theory in r²SCAN", "program": "The DFT code, with our own scripts for the modes and their symmetries", "known_error": "In our tests on 8 metals, half of 23 measured Raman lines were met within 2.1%, but three were 13 to 15% off."}, "notes": ["Only a few kinds of bond are examined in naming a mode's motion, so it may also stretch others.", "The lines' areas aren't calculated.", "The k-points can move a metal's low modes far: in our tests a denser mesh raised one by half in one metal, and made a large imaginary one real in another."], "caution": "Some of these results are doubtful; see the notes after them.", "values": {"lines_allowed_by_symmetry": 8, "strongest_line_cm-1": null, "strongest_line_percent_of_area": null, "strongest_line_efficiency_1e-9_per_cm_per_sr": null, "total_efficiency_1e-9_per_cm_per_sr": null, "lines": [{"frequency_cm-1": 93, "symmetry": "Eg", "kinetic_energy_and_motion": "Zr 52%, As 40%"}, {"frequency_cm-1": 130, "symmetry": "B1g", "kinetic_energy_and_motion": "Cu 100%; stretches Cu–As"}, {"frequency_cm-1": 167, "symmetry": "Eg", "kinetic_energy_and_motion": "Cu 83%, Zr 16%"}, {"frequency_cm-1": 170, "symmetry": "A1g", "kinetic_energy_and_motion": "As 61%, Zr 39%; stretches Cu–As"}, {"frequency_cm-1": 171, "symmetry": "B1g", "kinetic_energy_and_motion": "Ge 100%"}, {"frequency_cm-1": 197, "symmetry": "Eg", "kinetic_energy_and_motion": "Ge 99%; stretches Ge–Ge"}, {"frequency_cm-1": 212, "symmetry": "A1g", "kinetic_energy_and_motion": "Zr 61%, As 39%"}, {"frequency_cm-1": 229, "symmetry": "Eg", "kinetic_energy_and_motion": "As 60%, Zr 32%; stretches Cu–As"}], "optical_modes_by_where_symmetry_allows_them": {"Raman": "2A1g + 2B1g + 4Eg", "infrared": "3A2u + 3Eu"}}, "structure": {"origin_choice": 2, "cell": {"a": 3.711, "c": 9.67}, "sites": [["Zr", "2c", 0.25, 0.25, 0.2733], ["Cu", "2a", 0.75, 0.25, 0], ["Ge", "2b", 0.75, 0.25, 0.5], ["As", "2c", 0.25, 0.25, 0.8263]], "relaxed_in": "r²SCAN", "starting_structure": "a calculated one from the Materials Project"}, "ground_state": {"method": "r²SCAN", "program": "dft", "energy_above_hull_meV_per_atom": 2, "magnetic_order": "none"}, "notes_on_the_results": {"notes": ["In r²SCAN the crystal has no gap, so any laser would be in resonance.", "A separate calculation of its harmonic spectrum, by frozen waves, found no imaginary mode at its own wavevectors."]}, "run_times": {"this_property": ["r²SCAN DFPT Γ-point phonons with their ground state (8 atoms, 845 k-points): 6.9 min on 16 vCPUs (AMD EPYC)."]}}